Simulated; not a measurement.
{"series": "Nb through openings in monolayer InSe", "what_changes": "the opening", "about": "These values are gathered from the members' own records, and the series may have further members that aren't given here. A pair of members is compared in the methods that have both. The methods disagree on it if two put it in opposite orders, each by more than any stated margin, and it's otherwise too close to tell if one is within that margin. Signs are counted likewise. A percentage is null where the mean size is within the margin. Agreement between methods doesn't show that they're right.", "quantities": [{"quantity": "the barrier for one neutral atom to pass through, from where it lands on the upper face (0 where it falls into the opening; a low one can hide a deep trap, as it leaves out the energy to get away), in eV", "methods_and_checks": ["Plane-wave PAW DFT in our DFT code, on a neutral, free-standing sheet. r²SCAN+rVV10 (in TaS₂ and NbS₂, rev-vdW-DF2) relaxed the minima and paths, which the learned potential PET-MAD-S 1.6 proposed, and the other functionals are single points at its structures. The barriers are unchecked, as we found no measured one for a metal's passage through a known opening. Against related measurements, mostly on supported sheets or bulk crystals, r²SCAN+rVV10 missed two of our marks. Taking a top under the free atom's energy plus 0.3 eV as passable, it gave 4 of 5 reported outcomes (3 of them inferred with DFT's help), but not the only one that was blocked, Au at bilayer silica. For K on graphene it gave a binding 46% (0.46 eV) stronger, and a height just over 7% lower, than those on graphite, against marks of 25% and 7%. It met our marks on 6 bond lengths in graphene's holes (1.2% off on average; 4 are EXAFS fits of N-doped carbon powders) and on adatoms' sites and magnetism (5 of 6 right, but not Co's site). The search can miss a lower path or minimum. A second one, with other random starts and twice the effort, moved 5 of 58 random cases' barriers by over 0.1 eV: one down by 0.4 eV (53%), and four up by 8 to 14%. Another learned potential led DFT to a barrier over 0.1 eV lower in 2 of 27 (by 4 to 5%), and to such a deeper minimum in 1 of 28 (by 7% of its binding). Cells about twice as large moved 10 barriers by 0.05 eV on average (1.5% of their mean, but 45% of the smallest), and their binding energies by up to 7%, though the cases that depend most on the k-mesh weren't among them. In 4 cases VASP, on the same structures, differed by up to 0.02 eV in the barrier (at most 8%) and up to 0.13 eV in the binding energy (29% of that one)."], "members": [{"member": "no defect", "note": "From above the atom can stop at a height of 3.7 Å, but a way that never rises more than 0.1 eV above that leads on to a minimum that is 0.29 eV lower, in r²SCAN+rVV10 on the coarser k-mesh. So that minimum is taken as the landing. A trap lies on the path, out of which the atom has to climb about 1.0 eV in r²SCAN+rVV10, more than the barrier from above. The highest hop stays outside the sheet, on one face, so the crossing itself is easier than the barrier. A negative barrier means that those single points put the top's structure under the landing's, so that they show no barrier at that structure.", "r²SCAN+rVV10": 0.11, "HSE06+rVV10": 0.17, "rev-vdW-DF2": -0.03, "RPBE": -0.05}, {"member": "one Se vacancy in the upper face", "note": "A trap lies on the path, out of which the atom has to climb about 1.7 eV in r²SCAN+rVV10, more than the barrier from above. On the way from below the atom meets a trap, out of which it has to climb about 1.4 eV in r²SCAN+rVV10, more than the barrier from that side. The highest hop stays outside the sheet, on one face, so the crossing itself is easier than the barrier. A negative barrier means that those single points put the top's structure under the landing's, so that they show no barrier at that structure. In r²SCAN+rVV10 the cell's moment is 1 μB at the upper landing and 3 at the top, so the barrier assumes that the spin changes freely on the way.", "r²SCAN+rVV10": 1.57, "HSE06+rVV10": 1.6, "rev-vdW-DF2": 1.11, "RPBE": 0.94}], "agreement": {"margin": 0.1, "all methods": {"on_each_member's_sign": {"agree": 1, "disagree": 0, "too_close_to_tell": 1}, "on_each_pair's_order": {"agree": 1, "disagree": 0}}, "HSE06+rVV10 against r²SCAN+rVV10": {"on_each_member's_sign": {"agree": 2, "disagree": 0}, "on_each_pair's_order": {"agree": 1, "disagree": 0}, "mean_difference": 0.045, "mean_absolute_difference_as_percent_of_the_mean_size": 5.4, "mean_absolute_difference_in_changes_between_members_as_percent_of_their_mean_size": 2.1}, "rev-vdW-DF2 against r²SCAN+rVV10": {"on_each_member's_sign": {"agree": 1, "disagree": 0, "too_close_to_tell": 1}, "on_each_pair's_order": {"agree": 1, "disagree": 0}, "mean_difference": -0.3, "mean_absolute_difference_as_percent_of_the_mean_size": 35.7, "mean_absolute_difference_in_changes_between_members_as_percent_of_their_mean_size": 21.9}, "RPBE against r²SCAN+rVV10": {"on_each_member's_sign": {"agree": 1, "disagree": 0, "too_close_to_tell": 1}, "on_each_pair's_order": {"agree": 1, "disagree": 0}, "mean_difference": -0.395, "mean_absolute_difference_as_percent_of_the_mean_size": 47.0, "mean_absolute_difference_in_changes_between_members_as_percent_of_their_mean_size": 32.2}}}, {"quantity": "the atom's binding energy in the deepest minimum that was found at the opening with the sheet's atoms in their places, from the free atom (positive where it binds), in eV", "methods_and_checks": ["Plane-wave PAW DFT in our DFT code, on a neutral, free-standing sheet. r²SCAN+rVV10 (in TaS₂ and NbS₂, rev-vdW-DF2) relaxed the minima and paths, which the learned potential PET-MAD-S 1.6 proposed, and the other functionals are single points at its structures. The barriers are unchecked, as we found no measured one for a metal's passage through a known opening. Against related measurements, mostly on supported sheets or bulk crystals, r²SCAN+rVV10 missed two of our marks. Taking a top under the free atom's energy plus 0.3 eV as passable, it gave 4 of 5 reported outcomes (3 of them inferred with DFT's help), but not the only one that was blocked, Au at bilayer silica. For K on graphene it gave a binding 46% (0.46 eV) stronger, and a height just over 7% lower, than those on graphite, against marks of 25% and 7%. It met our marks on 6 bond lengths in graphene's holes (1.2% off on average; 4 are EXAFS fits of N-doped carbon powders) and on adatoms' sites and magnetism (5 of 6 right, but not Co's site). The search can miss a lower path or minimum. A second one, with other random starts and twice the effort, moved 5 of 58 random cases' barriers by over 0.1 eV: one down by 0.4 eV (53%), and four up by 8 to 14%. Another learned potential led DFT to a barrier over 0.1 eV lower in 2 of 27 (by 4 to 5%), and to such a deeper minimum in 1 of 28 (by 7% of its binding). Cells about twice as large moved 10 barriers by 0.05 eV on average (1.5% of their mean, but 45% of the smallest), and their binding energies by up to 7%, though the cases that depend most on the k-mesh weren't among them. In 4 cases VASP, on the same structures, differed by up to 0.02 eV in the barrier (at most 8%) and up to 0.13 eV in the binding energy (29% of that one)."], "members": [{"member": "no defect", "note": "In r²SCAN+rVV10 a minimum with an atom of the sheet out of its place lies 0.15 eV deeper.", "r²SCAN+rVV10": 3.48, "HSE06+rVV10": 3.7, "rev-vdW-DF2": 3.9, "RPBE": 3.07}, {"member": "one Se vacancy in the upper face", "HSE06+rVV10": 4.28, "rev-vdW-DF2": 4.52, "RPBE": 3.57}]}]}